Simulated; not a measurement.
{"formula": "K3MgV2F9", "space_group": "P-3m1", "property": "orbital make-up of the electronic states", "method": {"name": "r²SCAN+U (U = 1 eV on V), with Löwdin's projections of the states", "program": "our DFT code", "known_error": "In our tests on eleven compounds of Cr to Ni, VASP's U, which acts on other orbitals than our DFT code's, gave the d states 1 to 9 points more of the valence edge, in one made the lowest empty state another band's, and moved the d states' centre up by up to 0.4 eV and the anion's p down by up to 0.6 in the five where those were compared, while another choice of orbitals often changes a share by 10 to 60% of itself."}, "notes": ["Our DFT code projects the states on free atoms' orbitals, made orthogonal by Löwdin's method, and our own script averages over energy, so counts and shares are approximate.", "A shell's centre is the mean energy of the middle 80% of its filled states, over all its element's atoms, and its marks are the means around their 10% and 90% points. Its count includes its share of the bonds, so a formally empty shell has one too.", "What a shell has below the lowest energy that is counted, as in the 2s bands of N, O and F, is left out, so its count can be short.", "Energies are from the valence-band top, and states are counted down to −12 eV, or −17 for K 3p. A shell may have gaps between its marks, so its centre is a mean and needn't be a level. Weight in a distant band can pull a mark far out, and the centre too.", "The U lowers the filled states of the shell that it acts on and raises the empty ones, so these figures depend on its size.", "The shares of the highest filled and the lowest empty state are means over any states that are degenerate with them. Those within 0.3 eV can differ, since a flatter band nearby can outweigh that state.", "The remaining notes are on the crystal's structure and ground state.", "In our tests on five chlorides and bromides, the gap in r²SCAN with a U was up to 1.5 eV too narrow. We have tested no fluoride, whose gap may be several eV too narrow.", "r²SCAN+U can choose the wrong magnetic order, or give one to a crystal that really has none."], "caution": "Some of these results are doubtful; see the notes after them.", "values": {"filled_shells": {"K 3p": {"electrons_per_atom": 6.0, "centre_eV": -14.33, "lower_mark_eV": -14.4, "upper_mark_eV": -14.3}, "V 3d": {"electrons_per_atom": 3.4, "centre_eV": -0.81, "lower_mark_eV": -6.6, "upper_mark_eV": 0.0}, "F 2p": {"electrons_per_atom": 5.7, "centre_eV": -6.14, "lower_mark_eV": -7.2, "upper_mark_eV": -5.3}}, "shares_within_0.3_eV_of_the_valence_band_top_percent": {"V 3d": 91, "F 2p": 8, "the rest": 1}, "shares_within_0.3_eV_of_the_conduction_band_bottom_percent": {"F 2p": 1, "the rest": 99}, "shares_of_the_highest_filled_state_percent": {"V 3d": 91, "F 2p": 9}, "shares_of_the_lowest_empty_state_percent": {"the rest": 100}}, "structure": {"cell": {"a": 5.769, "c": 7.077}, "sites": [["K", "1a", 0, 0, 0], ["K", "2d", "1/3", "2/3", 0.332], ["Mg", "1b", 0, 0, 0.5], ["V", "2d", "1/3", "2/3", 0.8269], ["F", "3e", 0.5, 0, 0], ["F", "6i", 0.1622, 0.8378, 0.6607]], "relaxed_in": "r²SCAN+U (U = 1 eV on V)", "starting_structure": "a calculated one from the Alexandria database"}, "ground_state": {"method": "r²SCAN+U", "program": "our DFT code", "energy_above_hull_meV_per_atom": 0, "magnetic_order": "antiferromagnetic"}, "notes_on_the_results": {"notes": ["The highest energy at which K 3p holds most of the states is −14.20 eV, and the next band begins 5.90 eV above that.", "The rest of the states lies in shells that aren't named, such as most elements' outer s, or in no orbital, as between the atoms. At the conduction-band bottom it is so large that the named shells are a poor description. Most metals' empty p shells aren't projected on, so their neighbours' counts and shares take in part of that weight."]}, "run_times": {"this_property": ["Our DFT code, r²SCAN+U single point with density of states (15 atoms, 100 k-points, 968-point k-mesh for the density of states, spin-polarised): 41 s on 16 vCPUs (Intel Xeon)."]}}